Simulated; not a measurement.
{"formula": "Sc2S3", "space_group": "C2/m", "property": "Seebeck coefficient against doping and temperature", "of": {"carriers": "electrons"}, "method": {"name": "Boltzmann equation at a constant relaxation time, on r²SCAN's bands with spin–orbit coupling", "program": "The DFT code and BoltzTraP2 26.3.1", "known_error": "In our only tests with gaps over 1 eV in r²SCAN, on three oxides and TiCoSb, whose gaps reach 2.2 eV, it fell short of all 14 measured coefficients, typically by a third."}, "notes": ["BoltzTraP2 interpolated the bands from 413 k-points that symmetry leaves distinct, and misses further points near the edges by about 1 meV.", "Each mass is that of one parabolic band with as many electrons and the same conductivity or Seebeck coefficient.", "The values without an axis are for grains of all orientations side by side. In so low a symmetry the axes are the conductivity's principal ones, which are found anew at each doping and temperature.", "While one sign of carrier conducts, the coefficient depends on how the relaxation time changes with energy, and not on its length. The second set of values has scattering in proportion to the density of states, which in doped crystals missed measurements by more, nearly always falling short, and sometimes had the wrong sign.", "The highest power factor is sought among the dopings of 10¹⁷ to 10²¹ per cm³ that give the coefficient the carriers' own sign, and leave the Fermi level within 0.5 eV of the gap.", "Doping only moves the Fermi level in the static crystal's bands, which is crude at 10²¹ per cm³. Phonon drag and polarons are left out, and whether the crystal can be so doped or so heated isn't calculated.", "The remaining notes are on the crystal's structure and ground state.", "The gap in r²SCAN is typically 20 to 30% too narrow, by our tests."], "caution": "Some of these results are doubtful; see the notes after them.", "structure": {"cell": {"a": 6.404, "b": 11.076, "c": 6.37, "beta": 109.55}, "sites": [["Sc", "2a", 0, 0, 0], ["Sc", "2d", 0, 0.5, 0.5], ["Sc", "4g", 0, 0.3328, 0], ["S", "4i", 0.2622, 0, 0.7556], ["S", "8j", 0.2487, 0.338, 0.7595]], "relaxed_in": "r²SCAN", "starting_structure": "a calculated one from the Materials Project"}, "values": {"net_doping_per_cm3": [1e+18, 1e+19, 1e+20, 1e+21], "seebeck_coefficient_microvolt_per_K": {"300 K": [-512, -319, -149, -36], "600 K": [-615, -418, -227, -71], "900 K": [-665, -470, -275, -103]}, "seebeck_coefficient_with_scattering_by_density_of_states_microvolt_per_K": {"300 K": [-414, -227, -94, -19], "600 K": [-539, -344, -166, -41], "900 K": [-601, -406, -217, -63]}, "seebeck_coefficient_by_axis_microvolt_per_K": {"best conducting": {"300 K": [-501, -309, -144, -41], "600 K": [-612, -415, -227, -78], "900 K": [-668, -472, -278, -109]}, "second": {"300 K": [-500, -307, -141, -35], "600 K": [-602, -405, -216, -69], "900 K": [-653, -457, -263, -100]}, "third": {"300 K": [-559, -360, -167, -30], "600 K": [-636, -438, -241, -63], "900 K": [-675, -480, -283, -96]}}, "conductivity_over_relaxation_time_1e18_per_ohm_m_s": {"300 K": [0.056, 0.56, 5.4, 44], "600 K": [0.052, 0.52, 5.0, 41], "900 K": [0.047, 0.47, 4.6, 39]}, "conductivity_over_relaxation_time_by_axis_1e18_per_ohm_m_s": {"best conducting": {"300 K": [0.071, 0.7, 6.4, 52], "600 K": [0.062, 0.61, 5.9, 51], "900 K": [0.057, 0.56, 5.5, 49]}, "second": {"300 K": [0.063, 0.62, 5.7, 41], "600 K": [0.053, 0.53, 5.0, 38], "900 K": [0.046, 0.46, 4.4, 35]}, "third": {"300 K": [0.034, 0.35, 4.1, 38], "600 K": [0.04, 0.4, 4.2, 36], "900 K": [0.04, 0.4, 4.0, 34]}}, "undoped_seebeck_coefficient_microvolt_per_K": {"600 K": -290, "900 K": -198}, "undoped_seebeck_coefficient_with_scattering_by_density_of_states_microvolt_per_K": {"600 K": -228, "900 K": -208}, "undoped_seebeck_coefficient_by_axis_microvolt_per_K": {"best conducting": {"600 K": -335, "900 K": -286}, "second": {"600 K": -378, "900 K": -192}, "third": {"600 K": -133, "900 K": -97}}, "undoped_conductivity_over_relaxation_time_1e18_per_ohm_m_s": {"600 K": 2.5e-05, "900 K": 0.0034}, "undoped_conductivity_over_relaxation_time_by_axis_1e18_per_ohm_m_s": {"best conducting": {"600 K": 2.9e-05, "900 K": 0.0037}, "second": {"600 K": 2.4e-05, "900 K": 0.0032}, "third": {"600 K": 2.2e-05, "900 K": 0.0031}}, "undoped_carriers_of_each_sign_per_cm3": {"600 K": 300000000000000.0, "900 K": 4.3e+16}, "fermi_level_above_the_conduction_band_bottom_eV": {"300 K": [-0.08, -0.02, 0.07, 0.26], "600 K": [-0.23, -0.11, 0.03, 0.25], "900 K": [-0.4, -0.22, -0.03, 0.24]}, "conductivity_mass_in_electron_masses": {"300 K": [0.5, 0.5, 0.52, 0.65], "600 K": [0.55, 0.55, 0.56, 0.68], "900 K": [0.6, 0.6, 0.61, 0.72]}, "seebeck_mass_in_electron_masses": {"300 K": [1.2, 1.2, 1.3, 1.2], "600 K": [1.3, 1.3, 1.3, 1.2], "900 K": [1.3, 1.3, 1.3, 1.2]}, "highest_power_factor_over_relaxation_time_1e10_W_per_m_K2_s": {"300 K": 12, "600 K": 31, "900 K": 48}, "doping_at_that_power_factor_per_cm3": {"300 K": 1e+20, "600 K": 3e+20, "900 K": 4e+20}, "seebeck_coefficient_at_that_power_factor_microvolt_per_K": {"300 K": -125, "600 K": -150, "900 K": -160}, "gap_of_these_bands_eV": 1.29}, "ground_state": {"method": "r²SCAN", "program": "dft", "energy_above_hull_meV_per_atom": 0, "magnetic_order": "none"}, "notes_on_the_results": {"notes": ["The bands have a gap of 1.29 eV, against a gap of 1.31 eV without spin–orbit coupling.", "Within 0.3 eV of their bottom, the conduction bands have minima at the zone-boundary point k = (0, 1, 0) (one valley) and at the zone-boundary point k = (0.5, 0.5, −0.5) (2 valleys, 0.03 eV higher). Here k is in the reciprocal axes of the conventional cell. Valleys with a barrier of under 15 meV between them count as one.", "The undoped values hang on the gap, and the coefficient above all on the assumption that electrons and holes have the same relaxation time. At 600 and 900 K they hold only for a perfect crystal, since a real one's defects can outnumber so few carriers. At 600 K the coefficient can be tens of μV/K off, since the sums count no state over 18 kT from the Fermi level. At 300 K the gap is too wide for the sums to give them."]}, "run_times": {"this_property": ["r²SCAN+SOC single point with band energies, 3 runs (10 atoms, 36 k-points): from 13 s (bands at 63 k-points) to 27 s (bands at 184 k-points) on 16 vCPUs (AMD EPYC), summing to 66 s.", "BoltzTraP2, band interpolation and Boltzmann transport (10 atoms, 8 bands, 413 irreducible k-points): 5 s on 4 vCPUs (Intel Xeon).", "BoltzTraP2, band interpolation and search for valleys (10 atoms, 8 bands, 413 irreducible k-points): 3 s on 4 vCPUs (Intel Xeon).", "Together these used 18 vCPU-minutes."]}}